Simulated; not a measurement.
{"formula": "Ba6Bi2SbAs", "space_group": "P2_1/c", "property": "Bader charges", "method": {"name": "r²SCAN+rVV10, with Bader's analysis of the density", "program": "our DFT code", "known_error": "In our tests on over 100 crystals, our DFT code's and VASP's mean charges of an element differed by 0.01 e in the median, and by about 0.3 e at most, in perchlorates, where our DFT code's match a calculation with all the electrons."}, "notes": ["A Bader charge is not an oxidation state: in a salt it's usually smaller, and in an alloy it also counts how the atoms share the space.", "Our own script averages the atoms' charges, and gives any maximum of the density on a bond between two like atoms of a non-metal or metalloid to those atoms.", "The values leave out spin–orbit coupling.", "The remaining notes are on the crystal's structure and ground state.", "Without spin–orbit coupling, the gap in r²SCAN+rVV10 of a compound of Pb, Bi or Po can be far wider than the real one, as it is in PbTe and Bi₂Te₃.", "With spin–orbit coupling a gap in r²SCAN+rVV10 is usually too narrow, so it needn't be nearer the real one than the gap without."], "values": {"mean_charges_e": {"Ba": 1.27, "Bi": -1.88, "Sb": -1.9, "As": -1.93}, "mean_basin_volumes_Å3": {"Ba": 35.1, "Bi": 72.2, "Sb": 61.6, "As": 49.7}}, "structure": {"cell": {"a": 8.48, "b": 9.148, "c": 14.705, "beta": 125.13}, "sites": [["Ba", "4e", 0.1251, 0.1823, 0.4336], ["Ba", "4e", 0.2535, 0.6948, 0.4304], ["Ba", "4e", 0.3985, 0.0697, 0.257], ["Bi", "4e", 0.2215, 0.0807, 0.7494], ["Sb", "2a", 0, 0, 0], ["As", "2d", 0.5, 0, 0.5]], "relaxed_in": "r²SCAN+rVV10", "starting_structure": "a calculated one from the Alexandria database"}, "ground_state": {"method": "r²SCAN+rVV10", "program": "our DFT code", "energy_above_hull_meV_per_atom": 56, "magnetic_order": "none"}, "run_times": {"this_property": ["Our DFT code, r²SCAN+rVV10 single point with Bader charges (20 atoms, 48 k-points): 35 s on 16 vCPUs (AMD EPYC)."]}}